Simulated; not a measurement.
{"material": "amorphous SiO₂/largely crystalline HfO₂ with an oxide layer of Cs", "family": "dipole layers between amorphous silica and largely crystalline hafnia", "design": {"dopant": "Cs", "codopant": null, "share": 50}, "added_cations_1e14_per_cm2": {"Cs": 7.26}, "method": "Learned potentials made this structure. NEP89 quenched the two films, and PET-MAD relaxed them, and then, with every mass set to 25 u, melted the middle of the stack at 5000 K, held it at 3200 K for 4.5 ps, cooled it to 1400 K in 9 ps and then to 100 K, and relaxed it. r²SCAN at 500 eV (PAW, Γ point, dipole correction) then relaxed it for up to 12 steps, towards 0.12 eV/Å. Atoms tagged 0 stayed where the potentials put them, and those tagged 2 moved as one body. The undoped stacks' and crystalline oxides' values were calculated beforehand in the DFT code, with the same PAW files. A threshold shift is the vacuum step of a blank, which is the same stack with a layer of HfO₂, less this stack's.", "check_against_measurements": "This method missed its check: for six elements, differences between mean shifts were 0.32 V off, where 0.25 was allowed and predicting no change gives 0.44. That supports a large change's direction, and not its size. The other quantities are unchecked. No measured shift was compared for Cs.", "limits": "There is no silicon channel, gate metal or fixed charge, and the layer was put at the interface by hand. The potentials have no explicit long-range electrostatics. PET-MAD's energies favour large dipoles more than r²SCAN's do, so it probably exaggerates differences between layers. The slab's free faces can set its gap. The melt's height is fixed by an assumed volume for each oxide, which the added thickness mostly repeats.", "note": "This is one small glass. Its step scatters from glass to glass by 0.6 to 1.2 V, depending on the layer, so only the mean of many is a prediction. A state's shares are as the DFT code divides it among the atoms, and another division would give other shares.", "zero_of_the_shifts": "The blank only adds HfO₂ to HfO₂, which should shift nothing, yet its vacuum step lies 0.26 ± 0.05 V from that of the stack with no layer, for an unknown cause. So the zero of these shifts is unsure by about that much, and those from the blank were mostly more negative than the measured ones.", "threshold_shift_of_all_cells_V": {"mean": -2.41, "standard_error": 0.131, "cells": 118, "mean_from_the_stack_with_no_layer": -2.133}, "r2SCAN": {"vacuum_step_hafnia_less_silica_eV": -0.194, "slab_gap_eV": 4.085, "highest_filled_state_shares": {"O": 0.89, "Si": 0.0, "Hf": 0.06, "Cs": 0.04}, "lowest_empty_state_shares": {"O": 0.66, "Si": 0.19, "Hf": 0.01, "Cs": 0.13}, "threshold_shift_V": -1.712, "largest_force_left_eV_per_angstrom": 0.097, "dopants": {"Cs": {"effective_coordination_number": 4.94, "oxygen_bond_angstrom": 3.068, "share_of_its_oxygens_on_Si": 0.46, "share_of_its_oxygens_on_Hf": 0.54}}, "Si_O_Si_bridges": 46, "oxygens_on_one_Si": 4, "O_O_bonds": 0}, "structure_from_the_learned_potentials": {"cell_angstrom": [10.5, 10.5, 31.0], "elements": "O O O O O Si O Si O O O O Si O Si O Si O Si O O O O Si O Si Si Si O Si O O O Si O Si Si O Si Si O O Si O O Si O Si O O O O O O O Si Si O O O O Si O O O O O O Si O O Si O Hf O O O O Hf Hf O O Hf O O Hf O O Hf O Hf O O O O O Hf O Hf O O O O O O O Hf O O O Hf Hf Hf O O Hf O Hf Hf O O O Hf Hf Hf O O O O O O Hf Hf Hf O O Hf O O O O O O Hf Cs Cs Cs O Cs O Cs Cs O Cs Cs O", "tags": "000101110101011001100000000101101110000000101101110011000101111110111101122221211211221121212222121122221221211221121212221111222112111211111212111111111111", "positions_angstrom": [[1.98, 3.914, 8.172], [7.871, 2.614, 8.29], [5.545, 5.747, 6.794], [5.296, 8.481, 10.762], [4.013, 0.08, 6.214], [1.515, 1.687, 13.948], [4.694, 5.339, 10.954], [2.0, 3.916, 11.582], [9.98, 6.447, 5.412], [9.586, 2.154, 12.266], [4.756, 4.007, 8.561], [6.833, 0.67, 11.774], [0.583, 4.335, 8.901], [7.455, 9.432, 9.868], [3.981, 8.892, 11.638], [0.914, 9.46, 9.151], [7.845, 2.907, 6.675], [1.639, 2.772, 12.669], [1.977, 0.049, 9.769], [8.814, 4.104, 6.153], [8.344, 1.584, 5.839], [6.611, 7.559, 8.471], [1.002, 4.284, 5.758], [5.262, 9.753, 6.83], [1.362, 9.98, 6.637], [8.335, 0.04, 6.362], [10.143, 5.045, 6.252], [10.409, 0.791, 11.926], [5.351, 8.254, 6.206], [6.16, 2.118, 12.146], [0.712, 0.4, 13.262], [2.798, 0.661, 8.465], [9.296, 4.84, 12.925], [8.008, 0.041, 10.885], [2.947, 1.013, 14.333], [9.176, 7.733, 6.05], [5.084, 4.227, 6.992], [10.095, 8.07, 7.347], [2.203, 3.553, 6.584], [0.196, 9.522, 7.702], [6.27, 3.27, 6.424], [4.989, 9.603, 8.417], [4.439, 0.426, 14.052], [9.394, 0.018, 7.617], [8.734, 1.155, 10.027], [4.574, 3.903, 10.184], [2.123, 1.965, 6.279], [3.947, 6.004, 12.317], [9.299, 10.042, 11.761], [5.635, 2.814, 10.78], [6.756, 10.362, 6.701], [8.835, 9.25, 5.433], [3.29, 7.472, 11.927], [4.376, 9.665, 12.985], [10.26, 2.956, 9.074], [2.582, 0.539, 6.866], [6.294, 7.138, 6.923], [3.027, 9.829, 10.732], [7.734, 7.048, 6.242], [4.803, 6.03, 13.632], [8.376, 3.784, 10.641], [8.72, 3.564, 12.257], [7.248, 3.089, 12.86], [2.576, 5.113, 12.486], [0.973, 0.947, 10.683], [10.331, 5.324, 7.855], [3.124, 3.288, 10.585], [0.945, 4.678, 10.475], [8.784, 2.669, 9.562], [5.058, 1.753, 13.243], [3.7, 4.014, 6.175], [6.04, 8.782, 9.386], [5.13, 10.068, 21.194], [1.82, 7.465, 24.06], [5.318, 0.782, 25.588], [0.07, 1.095, 23.762], [5.317, 3.589, 25.526], [10.208, 5.418, 20.49], [8.821, 2.215, 24.055], [1.806, 0.991, 20.34], [7.871, 0.201, 20.879], [1.818, 0.782, 25.583], [3.617, 3.398, 21.376], [10.466, 0.033, 20.194], [5.321, 8.842, 25.534], [5.321, 7.466, 24.065], [3.609, 7.323, 19.996], [3.32, 2.252, 19.83], [3.571, 10.131, 25.16], [8.784, 0.881, 17.963], [0.072, 10.133, 25.158], [8.522, 5.976, 18.146], [3.569, 1.096, 23.768], [8.82, 6.03, 25.585], [5.315, 6.028, 25.588], [7.074, 8.874, 23.583], [0.251, 3.751, 21.403], [0.07, 6.348, 23.766], [8.936, 1.416, 19.734], [1.731, 7.657, 21.858], [1.818, 6.029, 25.581], [3.569, 6.349, 23.765], [1.816, 3.589, 25.521], [7.069, 6.35, 23.773], [2.79, 9.929, 19.585], [3.563, 3.619, 23.571], [0.067, 4.878, 25.15], [5.331, 7.617, 21.975], [0.069, 8.869, 23.58], [6.999, 3.843, 16.46], [8.792, 6.792, 19.941], [3.566, 4.879, 25.152], [5.318, 2.214, 24.059], [7.408, 5.474, 20.704], [5.545, 5.695, 18.354], [7.071, 10.132, 25.164], [2.116, 4.757, 20.994], [1.818, 2.214, 24.052], [6.856, 9.179, 21.49], [1.823, 8.84, 25.529], [8.818, 3.59, 25.524], [0.065, 3.62, 23.567], [1.672, 6.441, 19.885], [5.456, 6.504, 20.2], [0.198, 8.99, 21.476], [5.391, 2.411, 21.961], [7.068, 3.623, 23.573], [7.07, 1.1, 23.774], [8.821, 8.841, 25.537], [0.263, 2.533, 19.82], [1.797, 2.389, 21.975], [7.068, 4.88, 25.157], [6.937, 3.626, 21.432], [3.486, 8.986, 21.314], [5.188, 0.043, 15.374], [8.824, 0.783, 25.585], [7.132, 4.554, 18.171], [0.076, 7.859, 19.748], [5.074, 4.737, 21.049], [8.856, 7.963, 21.844], [8.848, 2.826, 21.819], [3.578, 8.872, 23.578], [7.367, 2.972, 19.536], [8.821, 7.468, 24.066], [4.073, 3.779, 15.487], [5.403, 0.657, 18.361], [9.686, 7.055, 10.957], [1.852, 6.128, 18.063], [0.134, 4.093, 17.064], [0.83, 2.232, 15.237], [8.099, 1.345, 15.252], [4.011, 7.659, 16.461], [6.975, 7.943, 19.853], [0.445, 9.684, 17.186], [7.447, 6.135, 14.626], [1.887, 10.222, 21.922]]}, "structure_after_r2SCAN": {"cell_angstrom": [10.5, 10.5, 31.0], "elements": "O O O O O Si O Si O O O O Si O Si O Si O Si O O O O Si O Si Si Si O Si O O O Si O Si Si O Si Si O O Si O O Si O Si O O O O O O O Si Si O O O O Si O O O O O O Si O O Si O Hf O O O O Hf Hf O O Hf O O Hf O O Hf O Hf O O O O O Hf O Hf O O O O O O O Hf O O O Hf Hf Hf O O Hf O Hf Hf O O O Hf Hf Hf O O O O O O Hf Hf Hf O O Hf O O O O O O Hf Cs Cs Cs O Cs O Cs Cs O Cs Cs O", "tags": "000101110101011001100000000101101110000000101101110011000101111110111101122221211211221121212222121122221221211221121212221111222112111211111212111111111111", "positions_angstrom": [[1.98, 3.914, 8.172], [7.871, 2.614, 8.29], [5.545, 5.747, 6.794], [5.296, 8.501, 10.76], [4.013, 0.08, 6.214], [1.542, 1.776, 13.965], [4.664, 5.409, 10.874], [2.02, 3.945, 11.567], [9.98, 6.447, 5.412], [9.609, 2.246, 12.246], [4.756, 4.007, 8.561], [6.833, 0.732, 11.774], [0.583, 4.335, 8.901], [7.444, 9.478, 9.874], [4.003, 8.953, 11.635], [0.914, 9.46, 9.151], [7.845, 2.907, 6.675], [1.662, 2.831, 12.67], [1.964, 0.064, 9.764], [8.814, 4.104, 6.153], [8.344, 1.584, 5.839], [6.611, 7.559, 8.471], [1.002, 4.284, 5.758], [5.262, 9.753, 6.83], [1.362, 9.98, 6.637], [8.335, 0.04, 6.362], [10.143, 5.045, 6.252], [10.406, 0.868, 11.936], [5.351, 8.254, 6.206], [6.182, 2.199, 12.104], [0.709, 0.496, 13.282], [2.798, 0.661, 8.465], [9.35, 4.9, 12.93], [8.009, 0.077, 10.894], [2.963, 1.071, 14.327], [9.176, 7.733, 6.05], [5.084, 4.227, 6.992], [10.095, 8.07, 7.347], [2.203, 3.553, 6.584], [0.196, 9.522, 7.702], [6.27, 3.27, 6.424], [4.989, 9.603, 8.417], [4.471, 0.566, 13.991], [9.394, 0.018, 7.617], [8.736, 1.192, 10.039], [4.585, 3.937, 10.168], [2.123, 1.965, 6.279], [3.97, 6.051, 12.258], [9.298, 10.112, 11.796], [5.685, 2.881, 10.727], [6.756, 10.362, 6.701], [8.835, 9.25, 5.433], [3.29, 7.538, 11.946], [4.382, 9.774, 12.952], [10.26, 2.956, 9.074], [2.582, 0.539, 6.866], [6.294, 7.138, 6.923], [3.004, 9.833, 10.726], [7.734, 7.048, 6.242], [4.876, 6.059, 13.528], [8.396, 3.845, 10.615], [8.738, 3.658, 12.228], [7.262, 3.178, 12.813], [2.579, 5.185, 12.437], [0.976, 0.969, 10.688], [10.331, 5.324, 7.855], [3.154, 3.306, 10.6], [0.96, 4.686, 10.469], [8.781, 2.701, 9.564], [5.005, 1.892, 13.137], [3.7, 4.014, 6.175], [6.056, 8.792, 9.383], [5.216, 10.757, 20.999], [1.884, 8.196, 23.863], [5.381, 1.513, 25.39], [0.133, 1.827, 23.564], [5.38, 4.32, 25.328], [10.267, 6.141, 20.36], [8.884, 2.946, 23.858], [1.882, 1.698, 20.141], [7.994, 0.854, 20.747], [1.881, 1.514, 25.386], [3.68, 4.107, 21.18], [10.558, 0.741, 20.003], [5.385, 9.574, 25.337], [5.384, 8.197, 23.867], [3.666, 8.008, 19.78], [3.381, 2.984, 19.614], [3.634, 10.862, 24.962], [8.81, 1.498, 17.851], [0.135, 10.864, 24.96], [8.63, 6.611, 17.95], [3.633, 1.828, 23.57], [8.884, 6.761, 25.388], [5.379, 6.76, 25.39], [7.137, 9.605, 23.385], [0.315, 4.452, 21.214], [0.133, 7.08, 23.568], [9.01, 2.101, 19.591], [1.793, 8.375, 21.655], [1.882, 6.76, 25.384], [3.633, 7.08, 23.568], [1.88, 4.321, 25.323], [7.133, 7.081, 23.575], [2.875, 10.634, 19.381], [3.627, 4.35, 23.373], [0.131, 5.61, 24.953], [5.394, 8.307, 21.766], [0.133, 9.601, 23.382], [7.1, 4.417, 16.327], [8.86, 7.481, 19.737], [3.629, 5.61, 24.954], [5.382, 2.946, 23.861], [7.465, 6.151, 20.458], [5.622, 6.322, 18.17], [7.135, 10.863, 24.966], [2.171, 5.455, 20.813], [1.882, 2.945, 23.854], [6.934, 9.848, 21.299], [1.886, 9.572, 25.332], [8.882, 4.322, 25.327], [0.128, 4.351, 23.37], [1.714, 7.126, 19.718], [5.518, 7.191, 19.997], [0.254, 9.696, 21.282], [5.447, 3.121, 21.762], [7.131, 4.354, 23.375], [7.133, 1.831, 23.577], [8.885, 9.573, 25.34], [0.312, 3.254, 19.618], [1.865, 3.089, 21.772], [7.131, 5.611, 24.959], [6.99, 4.33, 21.254], [3.562, 9.687, 21.105], [5.312, 0.244, 15.269], [8.888, 1.514, 25.388], [7.226, 5.2, 18.015], [0.131, 8.565, 19.556], [5.136, 5.449, 20.884], [8.917, 8.643, 21.645], [8.913, 3.519, 21.633], [3.642, 9.604, 23.38], [7.421, 3.628, 19.373], [8.884, 8.2, 23.868], [4.245, 3.996, 15.474], [5.504, 1.274, 18.243], [10.695, 7.269, 11.804], [1.843, 6.757, 17.899], [0.24, 4.656, 16.759], [0.871, 2.354, 15.246], [8.112, 1.696, 15.25], [4.003, 8.11, 16.414], [7.042, 8.627, 19.634], [0.57, 10.292, 17.072], [7.49, 6.549, 14.401], [1.972, 10.93, 21.713]]}, "run_times": ["melt and quench of 2 cells with the learned potential PET-MAD, 64 runs (156 atoms): 2,062 to 5,764 s each on 4 vCPUs (AMD EPYC, Intel Xeon).", "r²SCAN relaxation, 125 runs (156 atoms): 145 to 1,074 s each on 16 vCPUs (AMD EPYC, Intel Xeon).", "HSE06 single point, 4 runs (156 atoms): 440 to 993 s each on 16 vCPUs (AMD EPYC, Intel Xeon)."]}